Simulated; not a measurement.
{"formula": "NiFe2Br8", "space_group": "C2/m", "property": "effective masses", "method": {"name": "r²SCAN+U+rVV10 without spin–orbit coupling or phonons, as the bare bands' conductivity masses, averaged over each edge's carriers at 300 K", "program": "The DFT code and BoltzTraP2 26.3.1"}, "notes": ["A carrier's mass is the harmonic mean over directions.", "The distance to the next band is the least at one k-point, among the states within 0.1 eV of the edge.", "The moments are held in their order, which a real crystal may have lost at 300 K. Another order, even of nearly the same energy, can halve or double a heavy mass.", "Values are capped at 50 mₑ. A heavier mass is only rough, and the interpolation's noise can make it far too light.", "These masses can depend strongly on the U, and with the same U two codes differed by a quarter in one of our tests. Real carriers in such a crystal may hop as small polarons, which are left out.", "The remaining notes are on the crystal's structure and ground state.", "A non-collinear magnetic order, of which none was calculated, may be lower.", "In our tests on five chlorides and bromides, the gap in r²SCAN with a U was up to 1.5 eV too narrow.", "r²SCAN+U+rVV10 can choose the wrong magnetic order, or give one to a crystal that really has none."], "caution": "Some of these results are doubtful; see the notes after them.", "values": {"electron_mass_mₑ": 17, "electron_masses_by_direction_mₑ": {"along b": 10, "along c": 15, "normal to the bc plane": "over 50"}, "electron_density_of_states_mass_mₑ": 9.4, "effective_density_of_conduction_states_at_300_K_per_cm3": 7.2e+20, "distance_to_the_next_conduction_band_of_its_spin_eV": 0.0, "hole_mass_mₑ": 5.7, "hole_masses_by_direction_mₑ": {"along b": 4.3, "at 31° from c": 5.7, "at 7° from [101]": 8.6}, "hole_density_of_states_mass_mₑ": 6.2, "effective_density_of_valence_states_at_300_K_per_cm3": 3.9e+20, "distance_to_the_next_valence_band_of_its_spin_eV": 0.0}, "structure": {"cell": {"a": 13.179, "b": 7.82, "c": 6.231, "beta": 92.26}, "sites": [["Ni", "2a", 0, 0, 0], ["Fe", "4i", 0.1713, 0, 0.6179], ["Br", "4i", 0.1662, 0, 0.2374], ["Br", "4i", 0.3397, 0, 0.7255], ["Br", "8j", 0.0797, 0.231, 0.7682]], "relaxed_in": "r²SCAN+U+rVV10 (U = 2.4 eV on Ni and 2.5 eV on Fe)", "starting_structure": "a calculated one from the Open Quantum Materials Database"}, "ground_state": {"method": "r²SCAN+U+rVV10", "program": "dft", "energy_above_hull_meV_per_atom": 59, "magnetic_order": "antiferromagnetic"}, "notes_on_the_results": {"notes": ["Electrons: 10.4 mₑ along b, 15.4 along c and 88 normal to the bc plane, with a harmonic mean of 17.4. Their density-of-states mass, with all bands and valleys, is 9.37 mₑ. At the edge's own wavevector, the next band of its spin lies 0.06 eV higher. Among the states within 0.1 eV of the edge, that vertical distance falls to zero.", "The magnetic cell is twice as large as the crystal's primitive cell. That folds the bands, so the next band can be the same one, brought from another wavevector.", "The remaining notes are on the crystal's structure and ground state.", "The crystal's relaxation moved far from the starting structure."], "on_the_method": {"known_error": "We have no test on magnets or on bands as narrow as its electrons' and holes', whose masses depend strongly on the functional and the U, and whose real carriers often hop as small polarons."}}, "run_times": {"this_property": ["r²SCAN+U+rVV10 single point with band energies, 5 runs (22 atoms, 72 k-points, spin-polarised): from 34 s (bands at 28 k-points) to 3.3 min (bands at 320 k-points) on 16 vCPUs, summing to 7.5 min.", "BoltzTraP2, band interpolation and Boltzmann transport (22 atoms, 42 bands, 451 irreducible k-points): 7 s on 4 vCPUs (AMD EPYC).", "Together these used 2.0 vCPU-hours."]}}